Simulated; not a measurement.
{"formula": "NiPt(BO3)2", "space_group": "R-3", "property": "orbital make-up of the electronic states", "method": {"name": "r²SCAN+U (U = 2.4 eV on Ni), with Löwdin's projections of the states", "program": "our DFT code", "known_error": "In our tests on eleven compounds of Cr to Ni, VASP's U, which acts on other orbitals than our DFT code's, gave the d states 1 to 9 points more of the valence edge, in one made the lowest empty state another band's, and moved the d states' centre up by up to 0.4 eV and the anion's p down by up to 0.6 in the five where those were compared, while another choice of orbitals often changes a share by 10 to 60% of itself."}, "notes": ["Our DFT code projects the states on free atoms' orbitals, made orthogonal by Löwdin's method, and our own script averages over energy, so counts and shares are approximate.", "A shell's centre is the mean energy of the middle 80% of its filled states, over all its element's atoms, and its marks are the means around their 10% and 90% points. Its count includes its share of the bonds, so a formally empty shell has one too.", "What a shell has below the lowest energy that is counted, as in the 2s bands of N, O and F, is left out, so its count can be short.", "Energies are from the valence-band top, and states are counted down to −12 eV. A shell may have gaps between its marks, so its centre is a mean and needn't be a level. Weight in a distant band can pull a mark far out, and the centre too.", "The U lowers the filled states of the shell that it acts on and raises the empty ones, so these figures depend on its size.", "The shares of the highest filled and the lowest empty state are means over any states that are degenerate with them. Those within 0.3 eV can differ, since a flatter band nearby can outweigh that state.", "The rest of the states lies in shells that aren't named, such as most elements' outer s, or in no orbital, as between the atoms. Most metals' empty p shells aren't projected on, so their neighbours' counts and shares take in part of that weight.", "These states are calculated without spin–orbit coupling, which would split Pt 5d.", "The remaining notes are on the crystal's structure and ground state.", "In our tests on oxides of divalent Mn or Ni, the gap in r²SCAN with a U was mostly too narrow, by up to 1.8 eV.", "r²SCAN+U can choose the wrong magnetic order, or give one to a crystal that really has none."], "caution": "The crystal's structure or ground state is in some doubt; see the notes after the results.", "structure": {"cell": {"a": 4.649, "c": 14.558}, "sites": [["Ni", "3a", 0, 0, 0], ["Pt", "3b", 0, 0, 0.5], ["B", "6c", 0, 0, 0.2459], ["O", "18f", 0.0033, 0.2971, 0.2478]], "relaxed_in": "r²SCAN+U (U = 2.4 eV on Ni)", "starting_structure": "a guess, made by putting other elements into another crystal's structure, and relaxing or resizing it with learned potentials"}, "values": {"filled_shells": {"Ni 3d": {"electrons_per_atom": 8.2, "centre_eV": -2.77, "lower_mark_eV": -5.5, "upper_mark_eV": -1.2}, "Pt 5d": {"electrons_per_atom": 7.7, "centre_eV": -3.52, "lower_mark_eV": -7.5, "upper_mark_eV": -0.5}, "B 2p": {"electrons_per_atom": 1.0, "centre_eV": -5.58, "lower_mark_eV": -7.5, "upper_mark_eV": -1.8}, "O 2p": {"electrons_per_atom": 4.9, "centre_eV": -4.12, "lower_mark_eV": -7.4, "upper_mark_eV": -0.9}}, "shares_within_0.3_eV_of_the_valence_band_top_percent": {"O 2p": 61, "Pt 5d": 32, "Ni 3d": 4, "B 2p": 1, "the rest": 2}, "shares_within_0.3_eV_of_the_conduction_band_bottom_percent": {"Pt 5d": 46, "O 2p": 34, "Ni 3d": 6, "B 2p": 4, "the rest": 10}, "shares_of_the_highest_filled_state_percent": {"O 2p": 64, "Pt 5d": 30, "Ni 3d": 4, "the rest": 2}, "shares_of_the_lowest_empty_state_percent": {"Pt 5d": 42, "O 2p": 25, "Ni 3d": 19, "B 2p": 3, "the rest": 11}, "other_spins_edge_below_the_valence_band_top_eV": 0.01, "other_spins_edge_above_the_conduction_band_bottom_eV": 0.13, "top_and_bottom_have_opposite_spins": true}, "ground_state": {"method": "r²SCAN+U", "program": "our DFT code", "energy_above_hull_meV_per_atom": 0, "magnetic_order": "ferromagnetic", "kind_of_order_is_decided_in_this_method": false}, "notes_on_the_results": {"notes": ["The remaining notes are on the crystal's structure and ground state.", "The magnetic order is undecided, since the lowest states are too close to rank with confidence.", "The gap depends on the order: in r²SCAN+U and on the same k-points, another state, with opposed spins and no net moment, has a gap that is 0.05 eV wider."]}, "run_times": {"this_property": ["Our DFT code, r²SCAN+U single point with density of states (10 atoms, 7×7×7 k-mesh, 14×14×14 k-mesh for the density of states, spin-polarised): 23 s on 16 vCPUs (AMD EPYC)."]}}